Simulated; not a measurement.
{"formula": "GdNiAl4", "space_group": "Cmcm", "property": "Bader charges", "method": {"name": "r²SCAN, with Bader's analysis of the density", "program": "our DFT code", "known_error": "In our tests on over 100 crystals, our DFT code's and VASP's mean charges of an element differed by 0.01 e in the median, and by about 0.3 e at most, in perchlorates, where our DFT code's match a calculation with all the electrons."}, "notes": ["Sites are numbered by element in the order of the structure's list, and are given only where an element's atoms differ by 0.05 e or more.", "A Bader charge is not an oxidation state: in a salt it's usually smaller, and in an alloy it also counts how the atoms share the space.", "Our own script averages the atoms' charges, and gives any maximum of the density on a bond between two like atoms of a non-metal or metalloid to those atoms.", "Electrons between the atoms, as in an electride, count as an atom's unless the density has a maximum there.", "The remaining notes are on the crystal's structure and ground state.", "r²SCAN can choose the wrong magnetic order in a metal."], "structure": {"cell": {"a": 4.06, "b": 15.464, "c": 6.569}, "sites": [["Gd", "4c", 0, 0.3837, 0.25], ["Ni", "4c", 0, 0.7259, 0.25], ["Al", "4a", 0, 0, 0], ["Al", "4c", 0, 0.5779, 0.25], ["Al", "8f", 0, 0.1903, 0.053]], "relaxed_in": "r²SCAN", "starting_structure": "a calculated one from the Materials Project"}, "values": {"mean_charges_e": {"Gd": 1.31, "Ni": -3.65, "Al": 0.59}, "charges_of_unlike_sites_e": {"Al1": -0.41, "Al2": 0.39, "Al3": 1.18}, "mean_basin_volumes_Å3": {"Gd": 18.0, "Ni": 27.6, "Al": 14.4}}, "ground_state": {"method": "r²SCAN", "program": "our DFT code", "energy_above_hull_meV_per_atom": 0, "magnetic_order": "antiferromagnetic"}, "run_times": {"this_property": ["Our DFT code, r²SCAN single point with Bader charges (24 atoms, 240 k-points, spin-polarised): 64 s on 16 vCPUs (AMD EPYC)."]}}